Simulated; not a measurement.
{"formula": "Cd2Si2AsP3", "space_group": "C2", "property": "point defect", "of": {"defect": "Al on Si's site"}, "method": {"name": "HSE06 supercell at one k-point, with the atoms held where r²SCAN left them after a search in PBEsol, and corrected for its size", "program": "VASP 6.6.1, with our DFT code for the band gap and the permittivities, and pydefect 0.10.1 for the correction", "known_error": "Only two deep acceptors' levels were checked, which were 0.06 and 0.13 eV deeper than measured."}, "notes": ["Charges from +1 to −1 were calculated, in a supercell of 48 atoms whose images lie 10.5 Å apart. There, at one mean-value k-point, away from Γ, VASP relaxed ten defect structures with PBEsol, and then, with r²SCAN, the best at each charge that the defect held. A relaxation stops, often at its first step in the second functional, once it is predicted to gain under 4 meV more in the first or 8 meV in the second, and that gain is counted. One that runs out of steps may have up to 50 meV left. The size correction (after Kumagai and Oba) uses a static permittivity of 12.1 to 12.8 by axis.", "Only the nearest neighbours are listed, so longer bonds may be left out.", "The remaining notes are on the crystal's structure and ground state.", "The gap in r²SCAN is typically 20 to 30% too narrow, by our tests."], "caution": "Some of these results are doubtful; see the notes after them.", "values": {"host_band_gap_eV": 1.91, "stable_charges": [0, -1], "transition_levels": [{"charges": "0/-1", "above_valence_band_eV": null, "below_conduction_band_eV": null}]}, "structure": {"cell": {"a": 12.007, "b": 5.73, "c": 5.77, "beta": 118.15}, "sites": [["Cd", "4c", 0.1289, 0, 0.8713], ["Si", "4c", 0.1271, 0.4871, 0.3822], ["As", "2a", 0, 0.7016, 0], ["P", "2b", 0, 0.2861, 0.5], ["P", "4c", 0.2497, 0.2394, 0.2969]], "relaxed_in": "r²SCAN", "starting_structure": "a calculated one from the Open Quantum Materials Database"}, "ground_state": {"method": "r²SCAN", "program": "our DFT code", "energy_above_hull_meV_per_atom": 3, "magnetic_order": "none"}, "notes_on_the_results": {"notes": ["VASP then ran HSE06 on two of the defect's structures and on the perfect cell, with the atoms held. Those are the states that were stable in r²SCAN or might become so, and the hybrid hasn't tested any other charge. The valence-band top is the perfect cell's highest level, moved by r²SCAN's step from its k-point to the true top, and the gap of 1.9 eV is HSE06's by our DFT code.", "A carrier is widely spread in the hybrid. In so small a cell its exchange with itself and the size correction then make its level too deep, so that isn't settled. In our tests such acceptors came out 0.15 to 0.35 eV deeper than measured.", "As the Fermi level rises through the gap, the defect's charge goes from 0 to −1. (0/−1) isn't settled, and came out 0.12 eV above the valence-band top and 1.79 eV below the conduction-band bottom. No positive state was found to be stable in the gap.", "Counting from the valence-band top, the study from r²SCAN's energies, in the same gap, has (0/−1) shallow, about 0.028 eV from the valence-band top by a hydrogen-like model.", "At a charge of −1, it has 3 P at 2.34 Å and 1 As at 2.42 Å, where Si had 3 P at 2.26 Å and 1 As at 2.35 Å. At a charge of 0, with one unpaired electron and 38% of the atoms' spin on one As and three P, it has 3 P at 2.34 Å and 1 As at 2.44 Å, where Si had 3 P at 2.26 Å and 1 As at 2.35 Å.", "At a charge of 0 a carrier has a wide orbital, which in so small a cell gains up to 0.12 eV too much by exchange with itself, so it may be bound that much less."]}, "run_times": {"this_property": ["Our DFT code, r²SCAN single point (8 atoms, 60 k-points): 8 s on 4 vCPUs (AMD EPYC).", "Our DFT code, HSE06 single point with band energies (8 atoms, 60 k-points, bands at 5 k-points): 96 s on 16 vCPUs (AMD EPYC).", "Our DFT code, r²SCAN single point with band energies (8 atoms, 5×5×5 k-mesh, bands at 4 k-points): 11 s on 4 vCPUs (AMD EPYC).", "Our DFT code, r²SCAN DFPT Γ-point phonons, permittivity and Born charges with their ground state (8 atoms, 96 k-points, further k-points of its own for the field's response): 45 s on 16 vCPUs (AMD EPYC).", "pydefect, finite-size charge corrections, 10 runs: 2 to 3 s each on 4 vCPUs, summing to 22 s.", "Its runs, timed or not, include those on the perfect crystal, and the semilocal search for the defect's structures."]}}